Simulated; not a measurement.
{"formula": "Y2Mg3Fe2", "space_group": "Cmmm", "property": "orbital make-up of the electronic states", "method": {"name": "r²SCAN, with Löwdin's projections of the states", "program": "our DFT code", "known_error": "In our tests on 61 crystals, our DFT code and VASP agreed within 0.05 eV on a centre and 1 point on a share nine times in ten, but another choice of orbitals often changes a share by 10 to 60% of itself, and typically moves a centre by 0.1 eV, or by 0.3 for an early metal's d and 0.7 for a metal's p."}, "notes": ["Our DFT code projects the states on free atoms' orbitals, made orthogonal by Löwdin's method, and our own script averages over energy, so counts and shares are approximate.", "A shell's centre is the mean energy of the middle 80% of its filled states, over all its element's atoms, and its marks are the means around their 10% and 90% points. Its count includes its share of the bonds, so a formally empty shell has one too.", "Energies are from the Fermi level, and states are counted down to −12 eV, or −17 for Y 4d. A shell may have gaps between its marks, so its centre is a mean and needn't be a level. Weight in a distant band can pull a mark far out, and the centre too.", "Densities of states are of both spins, and are converged to about 5%, except beside narrow peaks and in dips. Those at the Fermi level are averaged over about 0.1 eV, so beside a steep edge they take in its tail.", "The rest of the states lies in shells that aren't named, such as most elements' outer s, or in no orbital, as between the atoms. Most metals' empty p shells aren't projected on, so their neighbours' counts and shares take in part of that weight.", "The d shell of Y is wide enough to take in part of the neighbours' states, so its weight in the filled states and at the Fermi level can be too high.", "The remaining notes are on the crystal's structure and ground state.", "r²SCAN puts the magnetic metals Cr, Fe and Co too low in energy beside many of their compounds, so one that has been made can seem unstable, most of all where that element is among its competing phases.", "r²SCAN can give a metal moments that are too large, or that the real one lacks, and can choose the wrong order."], "values": {"filled_shells": {"Y 4d": {"electrons_per_atom": 2.5, "centre_eV": -1.65, "lower_mark_eV": -3.5, "upper_mark_eV": -0.3}, "Fe 3d": {"electrons_per_atom": 6.8, "centre_eV": -2.36, "lower_mark_eV": -3.7, "upper_mark_eV": -0.6}}, "states_at_the_fermi_level_per_eV_per_atom": 0.58, "mean_states_per_eV_per_atom_in_ranges_from_the_fermi_level": {"−1.5 to 0 eV": 0.8, "−0.3 to 0 eV": 0.74, "0 to 0.3 eV": 0.49, "0 to 1.5 eV": 0.74}, "shares_at_the_fermi_level_percent": {"Fe 3d": 31, "Y 4d": 30, "the rest": 39}, "states_at_the_fermi_level_per_eV_per_atom_of_its_element": {"Y 4d": 0.61, "Fe 3d": 0.63}}, "structure": {"cell": {"a": 4.016, "b": 21.41, "c": 3.674}, "sites": [["Y", "4i", 0, 0.1721, 0], ["Mg", "2a", 0, 0, 0], ["Mg", "4j", 0, 0.4212, 0.5], ["Fe", "4j", 0, 0.2806, 0.5]], "relaxed_in": "r²SCAN", "starting_structure": "a calculated one from the Open Quantum Materials Database"}, "ground_state": {"method": "r²SCAN", "program": "our DFT code", "energy_above_hull_meV_per_atom": 113, "magnetic_order": "antiferromagnetic"}, "notes_on_the_results": {"notes": ["Within 1.5 eV of the Fermi level the density of states, per eV and atom and averaged over about 0.1 eV, is highest (1.06) at +1.25 eV. Within 1.5 eV of the Fermi level it is lowest (0.46) at +0.15 eV."]}, "run_times": {"this_property": ["Our DFT code, r²SCAN single point with density of states (14 atoms, 270 k-points, 864-point k-mesh for the density of states, spin-polarised): 74 s on 16 vCPUs (AMD EPYC)."]}}